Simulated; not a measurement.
{"formula": "LaGaZrO5", "space_group": "C2/c", "property": "effective masses", "method": {"name": "r²SCAN without spin–orbit coupling or phonons, as the bare bands' conductivity masses, averaged over each edge's carriers at 300 K", "program": "The DFT code and BoltzTraP2 26.3.1", "known_error": "In our tests against HSE06 with spin–orbit coupling, r²SCAN's mean masses were 8% off for the electrons of 12 semiconductors and 13% off for the holes of nine, which were mostly too light."}, "notes": ["A carrier's mass is the harmonic mean over directions.", "The distance to the next band is the least at one k-point, among the states within 0.1 eV of the edge.", "Coordinates of k are in the reciprocal axes of the conventional cell.", "The remaining notes are on the crystal's structure and ground state.", "The gap in r²SCAN is typically 20 to 30% too narrow, by our tests."], "structure": {"cell": {"a": 6.886, "b": 9.394, "c": 7.479, "beta": 112.22}, "sites": [["La", "4e", 0, 0.3339, 0.25], ["Ga", "4e", 0, 0.6803, 0.25], ["Zr", "4a", 0, 0, 0], ["O", "4e", 0, 0.0851, 0.25], ["O", "8f", 0.111, 0.2068, 0.6109], ["O", "8f", 0.1817, 0.4455, 0.9234]], "relaxed_in": "r²SCAN", "starting_structure": "a calculated one from the Alexandria database"}, "values": {"electron_mass_mₑ": 0.67, "electron_masses_by_direction_mₑ": {"along b": 0.55, "at 6° from the normal to the bc plane": 0.72, "at 6° from c": 0.78}, "electron_density_of_states_mass_mₑ": 0.63, "effective_density_of_conduction_states_at_300_K_per_cm3": 1.3e+19, "conduction_bottom_at": "Γ", "distance_to_the_next_conduction_band_eV": 0.21, "hole_mass_mₑ": 2.6, "hole_masses_by_direction_mₑ": {"at 6° from the normal to the bc plane": 1.4, "at 6° from c": 2.9, "along b": 9.6}, "hole_density_of_states_mass_mₑ": 5.3, "effective_density_of_valence_states_at_300_K_per_cm3": 3.1e+20, "valence_top_at": "near k = (0.29, 0, −0.22)", "distance_to_the_next_valence_band_eV": 0.0}, "ground_state": {"method": "r²SCAN", "program": "dft", "energy_above_hull_meV_per_atom": 33, "magnetic_order": "none"}, "run_times": {"this_property": ["r²SCAN single point with band energies, 5 runs (16 atoms, 45 k-points): from 9 s (bands at 72 k-points) to 24 s (bands at 287 k-points) on 16 vCPUs, summing to 93 s.", "r²SCAN single point with band energies (16 atoms, 45 k-points, bands at 1 k-point): 8 s on 4 vCPUs (AMD EPYC).", "BoltzTraP2, band interpolation and Boltzmann transport (16 atoms, 10 bands, 591 irreducible k-points): 10 s on 4 vCPUs (AMD EPYC).", "Together these used 26 vCPU-minutes."]}}